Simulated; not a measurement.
{"formula": "Ni3AuO", "space_group": "Pm-3m", "property": "magnetic moments under pressure", "method": {"name": "r²SCAN, from cells of slightly less and more volume with the shape and atoms relaxed, at 0 K", "program": "dft", "known_error": "In our tests of r²SCAN on three strongly magnetic metals, the net moment's fall with pressure was within 12% of the measured one in two of them, but three times too small in YFe₂, and in 29 crystals whose d ln m/d ln V was 1 or more, another meta-GGA found no magnetic order in half, and typically differed by a factor of two in the rest."}, "notes": ["The values leave out spin–orbit coupling.", "The remaining notes are on the crystal's structure and ground state.", "r²SCAN can give a metal moments that are too large, or that the real one lacks, and can choose the wrong order."], "caution": "The crystal's structure or ground state is in some doubt; see the notes after the results.", "values": {"log_moment_slope_with_log_volume": 3.84, "hydrostatic_bulk_modulus_GPa": 147}, "structure": {"cell": {"a": 3.864}, "sites": [["Ni", "3c", 0, 0.5, 0.5], ["Au", "1a", 0, 0, 0], ["O", "1b", 0.5, 0.5, 0.5]], "relaxed_in": "r²SCAN", "starting_structure": "a calculated one from the Alexandria database"}, "ground_state": {"method": "r²SCAN", "program": "dft", "energy_above_hull_meV_per_atom": 209, "magnetic_order": "antiferromagnetic"}, "notes_on_the_results": {"notes": ["With 2% less and more volume (steps of 0.02 in ln V), and the shape and atoms relaxed, in the same magnetic order, the pressure changes by +3.04 and −2.85 GPa, which is a bulk modulus of 147 GPa.", "The integral of the spin density's size, which is 0.50 μB per atom, changes by −8.46% when squeezed and by +6.92% when stretched, so d ln m/d ln V is 3.84.", "The remaining notes are on the crystal's structure and ground state.", "In its magnetic order, a distortion strains the crystal by up to 1.6%, which is averaged out in the structure that is given."]}, "run_times": {"this_property": ["r²SCAN relaxation in a fixed cell, 7 runs (10 atoms, 9×9×9 k-mesh, spin-polarised, 1 step): 7 to 23 s each on 16 vCPUs, summing to 1.7 min."]}}